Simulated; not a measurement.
{"formula": "Y4CNSe2", "space_group": "P2/m", "property": "electric field gradients and quadrupole couplings", "method": {"name": "r²SCAN", "program": "dft", "known_error": "In our tests on 74 crystals, 83 quadrupole couplings of various elements lay typically 10% from the measured ones, and within 25% four times in five, though small ones can be far off."}, "notes": ["The gradients are for atoms at rest. Vzz is the tensor's principal value of largest size. A coupling is the size of eQVzz/h, for the isotope's tabulated quadrupole moment Q (Stone, IAEA, INDC(NDS)-0833, 2021). A site's number counts its element's sites in the structure's order."], "caution": "Some of these results are doubtful; see the notes after them.", "structure": {"cell": {"a": 6.435, "b": 3.722, "c": 6.855, "beta": 108.31}, "sites": [["Y", "2m", 0.2651, 0, 0.799], ["Y", "2n", 0.2341, 0.5, 0.2036], ["C", "1a", 0, 0, 0], ["N", "1e", 0.5, 0.5, 0], ["Se", "1f", 0, 0.5, 0.5], ["Se", "1g", 0.5, 0, 0.5]], "relaxed_in": "r²SCAN", "starting_structure": "a calculated one from the Alexandria database"}, "values": {"sites": {"Y1": {"Vzz_1e21_V_per_m2": -3.51, "asymmetry": 0.23}, "Y2": {"Vzz_1e21_V_per_m2": 3.47, "asymmetry": 0.41}, "C": {"Vzz_1e21_V_per_m2": 0.23, "asymmetry": 0.76}, "N": {"Vzz_1e21_V_per_m2": -0.33, "asymmetry": 0.21, "Vzz_axis": "at 70° to its shortest bond (to Y)", "isotope": "14N", "quadrupole_coupling_size_MHz": 0.162, "highest_NQR_line_MHz": 0.13}, "Se1": {"Vzz_1e21_V_per_m2": 5.21, "asymmetry": 0.1}, "Se2": {"Vzz_1e21_V_per_m2": 5.71, "asymmetry": 0.04}}}, "ground_state": {"method": "r²SCAN", "program": "dft", "energy_above_hull_meV_per_atom": 29, "magnetic_order": "none"}, "notes_on_the_results": {"notes": ["By Löwdin's projections, N's p orbital along the axis of Vzz holds 1.43 electrons, and the two across it 1.42 each on average. These counts move charge from anions to cations, so they compare only between sites with like neighbours, and to about 0.03 electron. In our tests an imbalance of under 0.2 electron followed the gradient poorly.", "At Y1, Y2, C, Se1 and Se2, a coarser mesh of k-points may change the gradient by up to a quarter, or by 0.04 × 10²¹ V/m² where it is small."]}, "run_times": {"this_property": ["r²SCAN single point with electric field gradients, 2 runs (8 atoms): 20 s (1,152 k-points) and 51 s (2,574 k-points) on 16 vCPUs (AMD EPYC).", "r²SCAN single point (8 atoms, 560 k-points): 12 s on 16 vCPUs (AMD EPYC).", "Together these used 22 vCPU-minutes."]}}